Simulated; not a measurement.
{"material": "amorphous SiO₂/largely crystalline HfO₂ with an oxide layer of 50% Lu and 50% Nb, at 3.6×10¹⁴ cations/cm²", "family": "thinner and thicker dipole layers between amorphous silica and largely crystalline hafnia", "design": {"dopant": "Lu", "codopant": "Nb", "share": 50, "cations": 4}, "added_cations_1e14_per_cm2": {"Lu": 1.81, "Nb": 1.81}, "method": "Learned potentials made this structure. NEP89 quenched the two films, and PET-MAD relaxed them, and then, with every mass set to 25 u, melted the middle of the stack at 5000 K, held it at 3200 K for 4.5 ps, cooled it to 1400 K in 9 ps and then to 100 K, and relaxed it. r²SCAN at 500 eV (PAW, Γ point, dipole correction) then relaxed it for up to 12 steps, towards 0.12 eV/Å. Atoms tagged 0 stayed where the potentials put them, and those tagged 2 moved as one body. The undoped stacks' and crystalline oxides' values were calculated beforehand in the DFT code, with the same PAW files. A threshold shift is the vacuum step of a blank, which is the same stack with a layer of HfO₂, less this stack's. The blank's layer has as many cations as this one. What HSE06 adds to the blank is taken from a blank with eight. No cell was tested for whether bonds still join the silica to the hafnia.", "check_against_measurements": "At this dose the method failed its check. With La, Al and Y, mean shifts from the blank were 0.165 V off, where predicting no shift gives 0.166, though the three came out in the measured order. From the stack with no layer, which wasn't the check's zero, they were 0.05 V off. The measured values were interpolated or scaled from other doses, and the other elements and quantities are unchecked at this one. No measured shift was compared for Lu. No measured shift was compared for Nb.", "limits": "There is no silicon channel, gate metal or fixed charge, and the layer was put at the interface by hand. The potentials have no explicit long-range electrostatics. PET-MAD's energies favour large dipoles more than r²SCAN's do, so it probably exaggerates differences between layers. The slab's free faces can set its gap. The melt's height is fixed by an assumed volume for each oxide, which the added thickness mostly repeats.", "note": "This is one small glass. Its step scatters from glass to glass by 0.6 to 1.2 V, depending on the layer, so only the mean of many is a prediction. A state's shares are as the DFT code divides it among the atoms, and another division would give other shares.", "zero_of_the_shifts": "The blank only adds HfO₂ to HfO₂, which should shift nothing, yet its vacuum step lies 0.21 ± 0.05 V from that of the stack with no layer, for an unknown cause. So the zero of these shifts is unsure by about that much, and those from the blank were mostly more negative than the measured ones. This layer's mean shift is negative from the blank and positive from the stack with no layer, so the calculation doesn't show which way it moves a threshold.", "threshold_shift_of_all_cells_V": {"mean": -0.045, "standard_error": 0.076, "cells": 127, "mean_from_the_stack_with_no_layer": 0.175}, "r2SCAN": {"vacuum_step_hafnia_less_silica_eV": 0.167, "slab_gap_eV": 3.158, "highest_filled_state_shares": {"O": 0.94, "Si": 0.0, "Hf": 0.06, "Nb": 0.0, "Lu": 0.0}, "lowest_empty_state_shares": {"O": 0.33, "Si": 0.01, "Hf": 0.08, "Nb": 0.58, "Lu": 0.0}, "threshold_shift_V": -2.159, "largest_force_left_eV_per_angstrom": 0.818, "dopants": {"Lu": {"effective_coordination_number": 4.36, "oxygen_bond_angstrom": 2.16, "share_of_its_oxygens_on_Si": 0.82, "share_of_its_oxygens_on_Hf": 0.36}, "Nb": {"effective_coordination_number": 5.44, "oxygen_bond_angstrom": 1.962, "share_of_its_oxygens_on_Si": 0.36, "share_of_its_oxygens_on_Hf": 0.64}}, "Si_O_Si_bridges": 37, "oxygens_on_one_Si": 21, "O_O_bonds": 0}, "structure_from_the_learned_potentials": {"cell_angstrom": [10.5, 10.5, 28.0], "elements": "O O O Si O Si O Si O O O Si Si O Si O Si O O Si O O O Si Si O O O Si Si O Si O Si O Si O Si O Si O O Si O Si O O O O Si O O O O O O O O O O Si O Si O Si O O O O O Si O Hf Hf O Hf O O O O O O Hf O Hf Hf O Hf O Hf O O O O O Hf Hf Hf O O Hf O Hf O O O O Hf Hf O O O Hf O O O Hf O O Hf O O O Hf O O O O O O Hf O Hf O O O Hf O O Hf O O Hf O O O O O Nb Lu O Nb O O Lu O", "tags": "111010011010001111101001000000111001010101100100101101010011110010001110222112122122121111221112111212121121212122121122212221212111212212121221111111111111", "positions_angstrom": [[2.744, 5.724, 10.115], [6.712, 4.992, 12.294], [4.811, 0.222, 10.076], [3.048, 6.274, 8.628], [7.989, 4.397, 10.028], [3.704, 4.766, 6.163], [3.866, 1.414, 7.673], [5.15, 0.038, 11.706], [2.308, 1.13, 13.256], [5.513, 8.206, 5.548], [7.825, 6.722, 14.591], [8.765, 9.824, 6.481], [5.03, 0.634, 8.49], [2.208, 0.648, 5.724], [2.663, 10.053, 13.409], [6.684, 9.789, 12.266], [5.691, 7.4, 9.162], [9.002, 8.882, 13.249], [8.447, 1.606, 10.004], [8.962, 6.721, 6.672], [5.903, 6.084, 10.093], [8.94, 5.704, 7.952], [10.147, 10.12, 5.636], [2.912, 4.568, 11.256], [7.987, 1.631, 8.467], [7.657, 6.452, 5.701], [0.04, 3.918, 9.109], [5.44, 9.821, 7.599], [5.764, 9.775, 5.992], [8.961, 4.293, 8.748], [3.871, 9.709, 12.307], [8.017, 10.242, 13.243], [0.763, 1.368, 9.386], [3.611, 1.467, 6.073], [2.461, 5.691, 5.56], [5.229, 0.59, 18.02], [8.666, 0.412, 7.671], [8.776, 2.011, 11.564], [1.766, 6.825, 7.807], [0.317, 10.403, 9.004], [6.324, 6.992, 7.746], [6.62, 4.027, 14.678], [7.208, 5.574, 10.89], [6.371, 1.542, 8.54], [6.106, 6.777, 6.14], [8.946, 0.497, 12.133], [8.414, 3.063, 7.818], [5.112, 5.533, 5.737], [2.212, 5.102, 12.615], [1.471, 6.856, 6.198], [6.548, 8.586, 9.801], [10.01, 9.426, 9.872], [4.819, 0.511, 5.396], [4.353, 4.054, 11.696], [8.879, 8.308, 7.077], [8.34, 6.669, 11.243], [3.632, 4.993, 7.783], [3.628, 3.132, 5.75], [1.278, 9.133, 13.292], [7.859, 2.815, 12.59], [10.456, 8.376, 13.96], [6.61, 5.816, 16.791], [1.202, 9.896, 6.143], [1.726, 8.403, 5.663], [6.94, 7.167, 15.811], [1.096, 9.805, 7.747], [4.09, 7.516, 8.826], [7.354, 10.024, 5.664], [7.637, 8.376, 16.628], [10.235, 2.73, 11.468], [0.681, 2.851, 10.16], [10.402, 6.494, 5.93], [3.998, 9.405, 22.17], [9.255, 9.4, 22.182], [5.145, 0.652, 22.604], [5.646, 3.32, 13.008], [1.577, 4.13, 18.722], [0.219, 2.4, 20.785], [1.832, 9.204, 17.047], [5.47, 5.904, 20.785], [5.141, 4.154, 22.599], [3.874, 7.285, 17.55], [3.994, 5.901, 22.169], [8.001, 2.4, 20.599], [8.355, 2.511, 18.523], [1.336, 0.652, 21.067], [9.519, 6.316, 17.338], [0.596, 0.415, 17.246], [1.362, 0.994, 18.953], [2.837, 5.825, 18.417], [0.222, 9.401, 20.787], [7.996, 5.903, 20.598], [4.974, 1.983, 17.21], [6.782, 4.067, 18.902], [4.001, 4.263, 17.743], [1.331, 7.65, 21.063], [5.674, 3.757, 16.454], [3.044, 2.353, 18.476], [7.068, 7.628, 19.017], [2.705, 0.656, 22.542], [2.432, 2.254, 14.884], [10.398, 7.646, 22.597], [1.794, 5.826, 14.371], [5.14, 7.652, 22.6], [2.334, 1.617, 16.747], [6.727, 0.603, 18.81], [7.959, 0.652, 22.56], [7.844, 5.804, 18.482], [3.995, 2.401, 22.172], [5.364, 1.464, 12.382], [2.744, 5.898, 20.58], [9.428, 3.935, 15.321], [1.332, 4.15, 21.064], [2.75, 9.412, 20.582], [1.479, 6.048, 16.709], [5.476, 9.404, 20.79], [0.07, 4.484, 17.063], [2.981, 7.271, 14.904], [2.701, 4.153, 22.538], [9.253, 2.397, 22.182], [0.216, 5.899, 20.781], [0.295, 1.141, 15.274], [7.956, 7.652, 22.555], [6.586, 4.152, 21.081], [10.398, 4.148, 22.599], [4.093, 0.772, 19.119], [2.748, 2.399, 20.581], [9.273, 4.293, 18.679], [2.702, 7.654, 22.532], [3.348, 9.932, 14.884], [7.92, 9.359, 18.277], [10.368, 8.555, 15.549], [9.25, 5.898, 22.181], [5.517, 7.786, 15.307], [7.955, 4.151, 22.555], [8.005, 9.409, 20.599], [8.996, 1.932, 15.581], [10.402, 0.649, 22.602], [1.403, 7.293, 18.935], [6.59, 0.653, 21.084], [8.887, 0.575, 17.375], [5.475, 2.402, 20.791], [6.585, 7.653, 21.082], [9.923, 9.016, 18.255], [2.14, 3.27, 10.602], [4.284, 3.135, 14.739], [1.531, 3.992, 15.235], [0.122, 6.745, 13.751], [3.967, 8.469, 16.083], [8.36, 4.992, 13.752], [5.138, 9.766, 17.132], [0.527, 7.825, 17.306], [7.426, 2.718, 16.785], [10.158, 2.489, 17.365], [8.28, 8.68, 10.898], [7.826, 0.57, 14.569]]}, "structure_after_r2SCAN": {"cell_angstrom": [10.5, 10.5, 28.0], "elements": "O O O Si O Si O Si O O O Si Si O Si O Si O O Si O O O Si Si O O O Si Si O Si O Si O Si O Si O Si O O Si O Si O O O O Si O O O O O O O O O O Si O Si O Si O O O O O Si O Hf Hf O Hf O O O O O O Hf O Hf Hf O Hf O Hf O O O O O Hf Hf Hf O O Hf O Hf O O O O Hf Hf O O O Hf O O O Hf O O Hf O O O Hf O O O O O O Hf O Hf O O O Hf O O Hf O O Hf O O O O O Nb Lu O Nb O O Lu O", "tags": "111010011010001111101001000000111001010101100100101101010011110010001110222112122122121111221112111212121121212122121122212221212111212212121221111111111111", "positions_angstrom": [[2.577, 5.823, 10.084], [6.594, 4.572, 12.113], [4.698, 0.202, 10.022], [3.048, 6.274, 8.628], [7.99, 4.396, 10.0], [3.704, 4.766, 6.163], [3.866, 1.414, 7.673], [4.882, 0.065, 11.671], [1.856, 1.135, 12.882], [5.513, 8.206, 5.548], [7.123, 6.849, 14.309], [8.765, 9.824, 6.481], [5.03, 0.634, 8.49], [2.208, 0.648, 5.724], [2.232, 10.088, 13.163], [6.307, 9.77, 12.238], [5.677, 7.36, 9.162], [8.601, 8.873, 13.208], [8.439, 1.705, 10.016], [8.962, 6.721, 6.672], [5.823, 5.999, 10.043], [8.94, 5.704, 7.952], [10.147, 10.12, 5.636], [2.555, 4.698, 11.247], [7.987, 1.631, 8.467], [7.657, 6.452, 5.701], [0.04, 3.918, 9.109], [5.44, 9.821, 7.599], [5.764, 9.775, 5.992], [8.961, 4.293, 8.748], [3.534, 9.766, 12.16], [7.607, 10.226, 13.186], [0.78, 1.343, 9.28], [3.611, 1.467, 6.073], [2.461, 5.691, 5.56], [4.749, 0.567, 17.786], [8.666, 0.412, 7.671], [8.851, 1.941, 11.616], [1.766, 6.825, 7.807], [0.332, 10.354, 9.027], [6.324, 6.992, 7.746], [6.202, 4.012, 14.604], [7.076, 5.425, 10.867], [6.371, 1.542, 8.54], [6.106, 6.777, 6.14], [8.582, 0.398, 12.026], [8.414, 3.063, 7.818], [5.112, 5.533, 5.737], [1.464, 5.127, 12.382], [1.471, 6.856, 6.198], [6.54, 8.526, 9.808], [9.971, 9.415, 9.891], [4.819, 0.511, 5.396], [3.962, 4.48, 11.976], [8.879, 8.308, 7.077], [8.113, 6.551, 11.385], [3.632, 4.993, 7.783], [3.628, 3.132, 5.75], [0.845, 9.136, 13.055], [8.33, 2.754, 12.913], [10.082, 8.479, 13.905], [6.166, 5.878, 16.589], [1.202, 9.896, 6.143], [1.726, 8.403, 5.663], [6.324, 7.252, 15.608], [1.096, 9.805, 7.747], [4.09, 7.516, 8.826], [7.354, 10.024, 5.664], [7.086, 8.446, 16.391], [10.346, 2.53, 11.412], [0.71, 2.794, 10.086], [10.402, 6.494, 5.93], [3.519, 9.337, 21.906], [8.776, 9.332, 21.918], [4.666, 0.584, 22.34], [5.107, 3.341, 13.07], [1.142, 4.059, 18.503], [-0.26, 2.332, 20.522], [1.484, 9.134, 16.871], [4.991, 5.836, 20.521], [4.662, 4.086, 22.336], [3.409, 7.258, 17.361], [3.515, 5.833, 21.906], [7.522, 2.332, 20.335], [8.015, 2.354, 18.24], [0.857, 0.584, 20.804], [9.108, 6.305, 17.114], [0.147, 0.393, 16.914], [0.871, 0.924, 18.664], [2.443, 5.771, 18.19], [-0.258, 9.333, 20.523], [7.517, 5.835, 20.335], [4.556, 1.974, 16.999], [6.3, 4.029, 18.507], [3.58, 4.218, 17.563], [0.852, 7.582, 20.8], [5.392, 3.764, 16.483], [2.561, 2.296, 18.226], [6.616, 7.552, 18.772], [2.226, 0.588, 22.279], [1.912, 2.159, 14.614], [9.919, 7.578, 22.334], [1.282, 5.802, 14.236], [4.661, 7.584, 22.337], [1.873, 1.558, 16.489], [6.236, 0.529, 18.553], [7.48, 0.584, 22.297], [7.442, 5.773, 18.231], [3.516, 2.333, 21.908], [5.127, 1.537, 12.262], [2.265, 5.83, 20.317], [9.018, 4.228, 15.202], [0.853, 4.082, 20.801], [2.27, 9.344, 20.318], [1.073, 5.975, 16.506], [4.997, 9.337, 20.527], [-0.327, 4.439, 16.905], [2.371, 7.329, 14.687], [2.222, 4.085, 22.274], [8.774, 2.329, 21.918], [-0.263, 5.831, 20.518], [-0.186, 1.192, 14.904], [7.476, 7.584, 22.292], [6.107, 4.084, 20.817], [9.919, 4.081, 22.336], [3.615, 0.731, 18.887], [2.269, 2.331, 20.318], [8.834, 4.207, 18.441], [2.223, 7.586, 22.269], [2.781, 10.074, 14.686], [7.464, 9.313, 18.095], [9.988, 8.86, 15.454], [8.771, 5.83, 21.917], [4.867, 7.774, 15.141], [7.476, 4.083, 22.291], [7.526, 9.341, 20.336], [8.601, 2.214, 15.039], [9.923, 0.581, 22.338], [0.973, 7.238, 18.705], [6.111, 0.585, 20.821], [8.598, 0.485, 17.534], [4.996, 2.334, 20.528], [6.106, 7.585, 20.818], [9.425, 8.778, 18.09], [2.17, 3.281, 10.471], [3.737, 3.044, 14.518], [1.097, 3.928, 15.024], [-0.395, 6.823, 13.805], [3.332, 8.531, 15.948], [8.023, 5.214, 13.622], [4.569, 9.78, 16.864], [0.08, 7.75, 17.136], [7.103, 2.578, 16.509], [9.727, 2.446, 16.958], [8.221, 8.611, 10.96], [7.41, 0.591, 14.471]]}, "run_times": ["melt and quench of 2 cells with the learned potential PET-MAD, 64 runs (156 atoms): 2,317 to 8,830 s each on 4 vCPUs (AMD EPYC, Intel Xeon).", "r²SCAN relaxation, 128 runs (156 atoms): 82 to 700 s each on 16 vCPUs (AMD EPYC, Intel Xeon).", "HSE06 single point, 4 runs (156 atoms): 394 to 645 s each on 16 vCPUs (AMD EPYC, Intel Xeon)."]}